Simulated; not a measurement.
{"formula": "SrSnV2O8", "space_group": "C2/c", "property": "point defect", "of": {"defect": "N on O's site", "site": ["O", "8f", 0.2254, 0.2254, 0.2083]}, "method": {"name": "DD-RSH-CAM supercell at one k-point, with the atoms held where r²SCAN left them after a search in PBEsol, and corrected for its size", "program": "VASP 6.6.1, with our DFT code for the band gap and the permittivities, and pydefect 0.10.1 for the correction", "known_error": "Four deep acceptors' levels were 0.4 to 1.2 eV deeper than measured."}, "notes": ["The remaining notes are on the crystal's structure and ground state.", "In our tests on thirteen oxides of pentavalent V, the gap in r²SCAN was from 13% narrower than the measured one to 30% wider, and more often wider."], "caution": "Some of these results are doubtful; see the notes after them.", "values": {"host_band_gap_eV": 6.89, "stable_charges": null, "transition_levels": [{"charges": "+3/+2", "above_valence_band_eV": 1.24, "below_conduction_band_eV": 5.65}, {"charges": "+2/0", "above_valence_band_eV": null, "below_conduction_band_eV": null}, {"charges": "0/-1", "above_valence_band_eV": 3.77, "below_conduction_band_eV": 3.11}]}, "structure": {"cell": {"a": 16.718, "b": 5.669, "c": 8.583, "beta": 118.91}, "sites": [["Sr", "4e", 0, 0.6724, 0.25], ["Sn", "4c", 0.25, 0.25, 0], ["V", "8f", 0.1404, 0.2327, 0.2611], ["O", "8f", 0.0396, 0.2804, 0.087], ["O", "8f", 0.1375, 0.0408, 0.8557], ["O", "8f", 0.1589, 0.4722, 0.4033], ["O", "8f", 0.2254, 0.2254, 0.2083]], "relaxed_in": "r²SCAN", "starting_structure": "a guess, made by putting other elements into another crystal's structure, and relaxing or resizing it with learned potentials"}, "ground_state": {"method": "r²SCAN", "program": "our DFT code", "energy_above_hull_meV_per_atom": 0, "magnetic_order": "none"}, "notes_on_the_results": {"notes": ["Charges from +3 to −1 were calculated, in a supercell of 96 atoms whose images lie 10.3 Å apart. There, at one mean-value k-point, away from Γ, VASP relaxed 19 defect structures with PBEsol, and then, with r²SCAN, the best at each charge that the defect held. A relaxation stops, often at its first step in the second functional, once it is predicted to gain under 4 meV more in the first or 8 meV in the second, and that gain is counted. One that runs out of steps may have up to 50 meV left. The size correction (after Kumagai and Oba) uses a static permittivity of 7.3 to 10.4 by axis. Of three sites it is on the one that is lowest at a charge of −1, by 0.03 and 0.28 eV in PBEsol. Its other charges were started only there, and on another site its levels may differ. Of the four sites that O has, only three were calculated.", "VASP then ran DD-RSH-CAM on five of the defect's structures and on the perfect cell, with the atoms held. Those are the states that were stable in r²SCAN or might become so, and the hybrid hasn't tested any other charge. The valence-band top is the perfect cell's highest level, moved by r²SCAN's step from its k-point to the true top, and the gap of 6.9 eV is DD-RSH-CAM's by our DFT code. These values leave out spin–orbit coupling, which hardly changes the ground state's gap. DD-RSH-CAM's share of exact exchange falls from 100% at short range to 29% at long range, which is the inverse of the crystal's electronic permittivity, and is half way between at 0.4 Å. Where a band edge is made of d levels whose shell isn't full, DD-RSH-CAM's gap can be far too wide: by 1 to 3 eV in the monoxides from MnO to NiO (Liu et al., 2020, J. Phys.: Condens. Matter 32, 015502). In our tests it is 0.7 eV too wide in TiO₂, whose shell is empty, and in LiCoO₂, whose cobalt has no moment, it is 6.5 eV where HSE06 gives 4.2.", "At a charge of +1 it was run only without spin, between two states that have spin. So a lower state there may have been missed, and the level that skips it isn't settled.", "As the Fermi level rises through the gap, the defect's charge seems to go from +3 to +2, then 0, then −1. (+3/+2) lies 1.24 eV above the valence-band top and 5.65 eV below the conduction-band bottom. (+2/0) isn't settled, and came out 3.45 eV above the valence-band top and 3.44 eV below the conduction-band bottom. It takes more than one electron at once (negative U), and there the charge +1 lies 0.49 eV higher. (0/−1) lies 3.77 eV above the valence-band top and 3.11 eV below the conduction-band bottom.", "Counting from the valence-band top, the study from r²SCAN's energies, in HSE06's gap of 4.9 eV, has (+3/+2) at 0.57 eV; (+2/0) at 1.98 eV; (0/−1) at 2.37 eV. That puts (+3/+2) 4.28 eV, (+2/0) 2.88 eV and (0/−1) 2.48 eV below HSE06's conduction-band bottom.", "At a charge of −1, it has 1 V at 1.67 Å and 1 Sn at 2.00 Å, where O had 1 V at 1.69 Å and 1 Sn at 2.02 Å. At a charge of 0, with one unpaired electron and 79% of the atoms' spin on one N and one V, it has 1 V at 1.74 Å and 1 Sn at 2.07 Å, where O had 1 V at 1.69 Å and 1 Sn at 2.02 Å. At a charge of +2, with one unpaired electron and 94% of the atoms' spin on one N, one O and one V, it has 1 O at 1.32 Å, 1 V at 1.87 Å and 1 Sn at 2.16 Å, where O had 1 V at 1.69 Å and 1 Sn at 2.02 Å, and lies 0.4 Å off the site, and one O atom has moved 1.2 Å towards the defect's site. At a charge of +3, it has 1 O at 1.26 Å, where O had 1 V at 1.69 Å and 1 Sn at 2.02 Å (of which 1 Sn is now 2.32 Å away and 1 V is now 1.96 Å away), and lies 0.6 Å off the site, and one O atom has moved 1.4 Å towards the defect's site.", "At a charge of +3, DD-RSH-CAM leaves a force of 2.6 eV/Å, net of any in the perfect cell, on an atom, so that state might gain up to some tenths of an eV by relaxing.", "No charge more positive than +3 was calculated, though it may reach one, so a level may be missing. Only the nearest neighbours are listed, so longer bonds may be left out.", "In the study in r²SCAN, the last hole at a charge of +3 is bound hardly more deeply, if at all, than one that traps itself in the perfect crystal, which gains 0.51 eV with its self-interaction avoided. So it may belong or pass to the host, and that charge may not be stable."]}, "run_times": {"this_property": ["Our DFT code, r²SCAN DFPT permittivity and Born charges with their ground state (24 atoms, 24 k-points, further k-points of its own for the field's response): 20 s on 16 vCPUs (AMD EPYC).", "Our DFT code, RPA@r²SCAN dielectric matrix at one q-point with its ground state (24 atoms, 3 k-points, 1,485 empty bands, 150 eV screening cutoff): 46 s on 16 vCPUs (Intel Xeon).", "Our DFT code, DD-RSH-CAM single point (24 atoms, 16 k-points): 53 s on 16 vCPUs (AMD EPYC).", "Our DFT code, DD-RSH-CAM's screened stand-in single point with band energies (24 atoms, 16 k-points, bands at 2 k-points): 96 s on 16 vCPUs (Intel Xeon).", "Our DFT code, HSE06 single point with band energies (24 atoms, 16 k-points, bands at 2 k-points): 61 s on 16 vCPUs (Intel Xeon).", "Our DFT code, r²SCAN single point with band energies (24 atoms, 60 k-points, bands at 4 k-points): 9 s on 16 vCPUs (Intel Xeon).", "Our DFT code, r²SCAN DFPT Γ-point phonons, permittivity and Born charges with their ground state (24 atoms, 24 k-points, further k-points of its own for the field's response): 54 s on 16 vCPUs (Intel Xeon).", "pydefect, finite-size charge corrections, 24 runs: 2 to 4 s each on 4 vCPUs, summing to 67 s.", "Its runs, timed or not, include those on the perfect crystal, and the semilocal search for the defect's structures."]}}